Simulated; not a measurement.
{"formula": "SmCo2In", "space_group": "Pmma", "property": "surface energy and work function", "of": {"face": "(0 0 1)", "termination": "In, with Sm at 0.37 Å beneath it as cut"}, "method": {"name": "r²SCAN on a slab", "program": "our DFT code", "known_error": "In our r²SCAN tests on four faces of Fe and Ni, work functions were 0.25 to 1.0 eV too low, and Fe's mean surface energy matched measurement; other magnets' are untested."}, "notes": ["The slab was started in the crystal's magnetic order, and no other was tried at the face.", "The surface stress is rough: in our test on one face of a metal, it went from 0.8 to 1.9 N/m with the mesh and the thickness.", "The moments are sizes, for each element's outermost atoms, however deep those lie. Each is within a sphere whose radius is about 0.4 of its atom's shortest bond, so a change in that bond at the face changes the value by that alone.", "The cut breaks 19.8 Sm–In (3.34 Å) and 9.9 In–In (3.42 Å) bonds per nm², for the two new faces together.", "The slab is bare and stoichiometric. A learned potential (PET-OMat) chose its cut and starting positions, from which r²SCAN relaxed it. A reconstruction may have been missed, and no other thickness was tried.", "The remaining notes are on the crystal's structure and ground state.", "Sm is calculated as trivalent, with its 4f electrons held in the core, so their moment and levels are left out. Its PAW file is pslibrary's, regenerated with an added f projector that was set by agreement with VASP.", "r²SCAN puts the magnetic metals Cr, Fe and Co too low in energy beside many of their compounds, so one that has been made can seem unstable, most of all where that element is among its competing phases.", "r²SCAN can give a metal moments that are too large, or that the real one lacks, and can choose the wrong order."], "caution": "The crystal's structure or ground state is in some doubt; see the notes after the results.", "structure": {"cell": {"a": 5.05, "b": 4.01, "c": 7.398}, "sites": [["Sm", "2e", 0.25, 0, 0.2942], ["Co", "2b", 0, 0.5, 0], ["Co", "2e", 0.25, 0, 0.9221], ["In", "2f", 0.25, 0.5, 0.656]], "relaxed_in": "r²SCAN", "starting_structure": "a calculated one from the Materials Project", "slab": {"atoms": 16, "thickness_A": 14.8, "surface_cell": {"a": 4.01, "b": 5.05, "gamma": 90.0}}}, "values": {"surface_energy_J_per_m2": 0.81, "work_function_eV": 3.81, "tensile_surface_stress_averaged_over_directions_N_per_m": 0.5, "outer_atoms_move_out_from_slab_middle_A": {"In": -0.07}, "moment_within_spheres_of_topmost_atoms_μB": {"Co": 1.79}, "their_moment_within_spheres_in_the_crystal_μB": {"Co": 1.77}}, "ground_state": {"method": "r²SCAN", "program": "our DFT code", "energy_above_hull_meV_per_atom": 43, "magnetic_order_without_4f_moments": "antiferromagnetic", "kind_of_order_is_decided_in_this_method": false}, "notes_on_the_results": {"notes": ["The remaining notes are on the crystal's structure and ground state.", "The magnetic order is undecided, since the lowest states are too close to rank with confidence."]}, "run_times": {"this_property": ["The learned potential PET-OMat, first guess at the structure, which DFT may not use (16 atoms): 8 s on 4 vCPUs (AMD EPYC).", "The learned potential PET-OMat, screening and relaxations of candidate slabs, 3 runs (at most 96 atoms): from 66 s (1 face) to 4.8 min (13 faces) on 16 vCPUs (AMD EPYC), summing to 7.7 min.", "Our DFT code, r²SCAN relaxation in a fixed cell, 4 runs (spin-polarised, cell with vacuum): from 60 s (16 atoms, 72 k-points, 4 steps) to 10 min (48 atoms, 27 k-points, 10 steps) on 16 vCPUs (AMD EPYC), summing to 19 min.", "Our DFT code, r²SCAN single point, 7 runs (spin-polarised): from 40 s (16 atoms, 770 k-points) to 10 min (48 atoms, 56 k-points, cell with vacuum) on 16 vCPUs (AMD EPYC), summing to 31 min.", "Together these used 15 vCPU-hours.", "These runs were for 4 cuts of its faces together."]}}